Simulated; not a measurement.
{"formula": "GeTe", "space_group": "R3m", "property": "point defect", "of": {"defect": "La on Ge's site"}, "method": {"name": "HSE06 supercell at one k-point, with the atoms relaxed from where r²SCAN+rVV10 left them after a search in PBEsol, and corrected for its size, with r²SCAN+rVV10's changes of energy in a larger supercell of 100 atoms", "program": "VASP 6.6.1, with our DFT code for the band gap and the permittivities, and pydefect 0.10.1 for the correction", "known_error": "Twenty donors' levels were 0.13 eV from measured ones on average, but the eight deeper than 0.1 eV were 0.3 off and the worst 1.2; those tests had no larger supercell and no relaxation in the hybrid. This method failed a later check on impurities in Ge, which was that check's only host with a gap under 1 eV. It missed 9 of 19 measured levels, and we allowed at most a fifth. With each missed one put at a band edge, it was off by 31% of the gap on average, and a guess of mid-gap by 24%. That leaves out 11 more, which it hadn't settled or hadn't been run for."}, "notes": ["Charges from +1 to −3 were calculated, in a supercell of 50 atoms whose images lie 10.8 Å apart. There, at one mean-value k-point, away from Γ, VASP relaxed 21 defect structures with PBEsol, and then, with r²SCAN+rVV10, the best at each charge that the defect held. A relaxation stops, often at its first step in the second functional, once it is predicted to gain under 4 meV more in the first or 8 meV in the second, and that gain is counted. One that runs out of steps may have up to 50 meV left. The size correction (after Kumagai and Oba) uses a static permittivity of 39 to 104 by axis.", "Only the nearest neighbours are listed, so longer bonds may be left out.", "A shallow level's depth isn't the hybrid's own, since the model takes its mass and permittivity from the study in r²SCAN.", "The remaining notes are on the crystal's structure and ground state.", "A real form can lie above another if it is made at high pressure or temperature. DFT can also misrank two forms, as r²SCAN puts rutile above anatase, and hcp Co above bcc.", "Without spin–orbit coupling, a narrow gap in r²SCAN+rVV10 of a compound of Sb, Te, Hg or Tl can be too wide as well as too narrow."], "caution": "The crystal's structure or ground state is in some doubt; see the notes after the results.", "values": {"host_band_gap_eV": 0.73, "stable_charges": [1, 0], "further_charges_may_be_stable": true, "transition_levels": [{"charges": "+1/0", "above_valence_band_eV": 0.73, "below_conduction_band_eV": 0.0, "kind": "shallow donor"}]}, "structure": {"cell": {"a": 4.172, "c": 10.81}, "sites": [["Ge", "3a", 0, 0, 0], ["Te", "3a", 0, 0, 0.4677]], "relaxed_in": "r²SCAN+rVV10", "starting_structure": "a calculated one from the Materials Project"}, "ground_state": {"method": "r²SCAN+rVV10", "program": "our DFT code", "energy_above_hull_meV_per_atom": 24, "magnetic_order": "none"}, "notes_on_the_results": {"notes": ["VASP then relaxed the perfect cell and five of the defect's structures in HSE06, on the same lattice but without dispersion forces. The perfect cell's atoms moved by up to 0.01 Å, which gained 0.02 eV, and the defect's structures were given the same moves beforehand. The valence-band top is the perfect cell's highest level, moved by r²SCAN's step from its k-point to the true top, and the gap of 0.7 eV is HSE06's by our DFT code. These values leave out spin–orbit coupling, which narrows the ground state's gap by 0.08 eV.", "With r²SCAN+rVV10, VASP also relaxed the states that are stable or nearly so in a larger supercell, of 100 atoms whose images lie 14.0 Å apart, and corrected them likewise. That changed their energies by −0.25 eV at +1, −0.10 eV at −1 and +0.07 eV at −2. HSE06 wasn't run in that cell, and its energies at those charges are given the same changes.", "As the Fermi level rises through the gap, the defect's charge goes from +1 to 0. (+1/0) is shallow: no deeper state of its electron was found, and a hydrogen-like model with a calculated band mass of 0.19 free-electron masses binds it by under 0.01 eV. No negative state was found to be stable in the gap (though the crossing (+1/−1) lies only 0.24 eV inside the conduction band).", "Counting from the valence-band top, the study from r²SCAN+rVV10's energies, in the same gap, has (+1/0) shallow, under 0.01 eV from the conduction-band bottom by a hydrogen-like model.", "At a charge of +1, it has 6 Te at 3.15 to 3.18 Å, where Ge had 6 Te at 2.80 to 3.24 Å, and lies 0.4 Å off the site.", "In HSE06 some of the charge is in a band at a charge of 0, so that state is left out.", "The defect's own relaxation in HSE06 gained 0.02 eV at +1, 0.10 eV at −1, 0.09 eV at −2 and 0.10 eV at −3.", "Where La has a partly filled d or f shell, its levels are less sure, since its starting structures and spins come from semilocal functionals, and a hybrid too can misplace such a shell. At a charge of −1 the extra electrons spread widely from each of the search's usual starting structures that settled in PBEsol, whose conduction band lies too low. So four distorted starting structures were relaxed again at a k-point where that band lies 0.08 eV higher. The lowest structure that kept those electrons localised wasn't the best at that charge back at the usual k-point. A DX centre isn't ruled out.", "These further numbers aren't settled. A state at a charge of 0 isn't counted, since some of the charge is in a band. If it is counted, then by HSE06's own states, at +1, 0, −1, −2 and −3, (+1/0) lies 0.49 eV inside the conduction band. The energy of so spread an electron depends on the cell. At its one k-point, the perfect crystal's lowest empty level lies 0.44 eV above the conduction-band bottom, and the electron gains up to 0.10 eV by exchange with itself.", "The functionals r²SCAN+rVV10, HSE06 and DD-RSH-CAM agree that this defect can turn positive (a donor level), and that it is stable at a charge of +1 and 0. A level counts here however deep it is, and needn't dope the crystal. Further charges may be stable in each. The one level that can be compared is (+1/0): r²SCAN+rVV10, HSE06 and DD-RSH-CAM make it shallow by the same hydrogen-like model, and differ by 1% of the gap. These results aren't independent: each hybrid starts from r²SCAN+rVV10's structures and spins and tries no other charge, and r²SCAN+rVV10 takes HSE06's band edges.", "Across a series of dopants on Ge's site in this crystal, r²SCAN+rVV10 and HSE06 agree on the trend of the levels that both give as values. Among 13 dopants, 33 pairs of those levels have the same charges and lie at least 5% of the gap apart in some functional, and both put 33 of these pairs in the same order. That leaves out any level that one of them doesn't settle, on which they may agree less. On whether a dopant can turn positive, negative, both or neither anywhere in the gap, they agree for 17 of the 21 whose stable charges both give. DD-RSH-CAM has too few of those levels to be compared.", "The remaining notes are on the crystal's structure and ground state.", "The crystal lies 24 meV per atom above another structure of this formula, one from Alexandria in space group R-3m, whose strongest bonds, judged by their lengths, form layers."]}, "run_times": {"this_property": ["Our DFT code, r²SCAN single point, 2 runs (2 atoms): 4 s (9×9×9 k-mesh) and 7 s (196 k-points) on 4 vCPUs (Intel Xeon).", "Our DFT code, r²SCAN single point with band energies, 4 runs (2 atoms): from 4 s (432 k-points, bands at 45 k-points) to 12 s (432 k-points, bands at 249 k-points) on 4 vCPUs, summing to 24 s.", "Our DFT code, HSE06 single point with band energies (2 atoms, 7×7×7 k-mesh, bands at 8 k-points): 24 s on 16 vCPUs (AMD EPYC).", "Our DFT code, r²SCAN DFPT Γ-point phonons, permittivity and Born charges with their ground state (2 atoms, 9×9×9 k-mesh, 18×18×18 k-mesh for the density and further k-points of its own for the field's response): 2.0 min on 4 vCPUs (AMD EPYC).", "pydefect, finite-size charge corrections, 31 runs: 1 to 3 s each on 4 vCPUs (AMD EPYC), summing to 63 s.", "Its runs, timed or not, include those on the perfect crystal, and the semilocal search for the defect's structures."]}}